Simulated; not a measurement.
{"series": "The size of O on a site of N in metals", "what_changes": "the host", "about": "These values are gathered from the members' own records, and the series may have further members that aren't given here. A pair of members is compared in the methods that have both. The methods disagree on it if two put it in opposite orders, each by more than any stated margin, and it's otherwise too close to tell if one is within that margin. Signs are counted likewise. A percentage is null where the mean size is within the margin. Agreement between methods doesn't show that they're right.", "quantities": [{"quantity": "the relaxation volume, in Å³", "methods_and_checks": ["Plane-wave PAW DFT, from supercells' stresses, with each method on its own lattice. On about 4×4×4 k-points the main method (PBEsol, or RPBE in Fe, Co and Ni) missed 63 measured volumes of solutes and vacancies in elemental metals by just over 25% of their mean size on average, with every clear sign right, which narrowly fails a mark that was set beforehand. It was worst in iron and for both vacancies that were checked, whose contractions came out about twice the measured ones. No compound was checked. The series' departures from straight lines depend on the k-mesh, and are unsure."], "members": [{"member": "WC-type TaN", "PBEsol": 0.3, "r²SCAN": 0.3, "RPBE": 0.6}, {"member": "rock-salt TiN", "PBEsol": 0.8, "r²SCAN": 0.9, "RPBE": 1.3}, {"member": "rock-salt ZrN", "PBEsol": 0.2, "r²SCAN": 0.3, "RPBE": 0.7}], "agreement": {"margin": 0.7, "all methods": {"on_each_member's_sign": {"agree": 1, "disagree": 0, "too_close_to_tell": 2}, "on_each_pair's_order": {"agree": 0, "disagree": 0, "too_close_to_tell": 3}}, "r²SCAN against PBEsol": {"on_each_member's_sign": {"agree": 1, "disagree": 0, "too_close_to_tell": 2}, "on_each_pair's_order": {"agree": 0, "disagree": 0, "too_close_to_tell": 3}, "mean_difference": 0.0667, "mean_absolute_difference_as_percent_of_the_mean_size": null, "mean_absolute_difference_in_changes_between_members_as_percent_of_their_mean_size": null}, "RPBE against PBEsol": {"on_each_member's_sign": {"agree": 1, "disagree": 0, "too_close_to_tell": 2}, "on_each_pair's_order": {"agree": 0, "disagree": 0, "too_close_to_tell": 3}, "mean_difference": 0.433, "mean_absolute_difference_as_percent_of_the_mean_size": null, "mean_absolute_difference_in_changes_between_members_as_percent_of_their_mean_size": null}}}]}